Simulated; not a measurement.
{"formula": "Y2ScAuC", "space_group": "P4/mmm", "property": "Bader charges", "method": {"name": "r²SCAN, with Bader's analysis of the density", "program": "our DFT code", "known_error": "In our tests on over 100 crystals, our DFT code's and VASP's mean charges of an element differed by 0.01 e in the median, and by about 0.3 e at most, in perchlorates, where our DFT code's match a calculation with all the electrons."}, "notes": ["A Bader charge is not an oxidation state: in a salt it's usually smaller, and in an alloy it also counts how the atoms share the space.", "Our own script averages the atoms' charges, and gives any maximum of the density on a bond between two like atoms of a non-metal or metalloid to those atoms.", "Electrons between the atoms, as in an electride, count as an atom's unless the density has a maximum there.", "The values leave out spin–orbit coupling."], "caution": "The crystal's structure or ground state is in some doubt; see the notes after the results.", "structure": {"cell": {"a": 4.905, "c": 4.379}, "sites": [["Y", "2e", 0, 0.5, 0.5], ["Sc", "1a", 0, 0, 0], ["Au", "1c", 0.5, 0.5, 0], ["C", "1b", 0, 0, 0.5]], "relaxed_in": "r²SCAN", "starting_structure": "a calculated one from the Alexandria database"}, "values": {"mean_charges_e": {"Y": 1.69, "Sc": 1.53, "Au": -2.55, "C": -2.36}, "mean_basin_volumes_Å3": {"Y": 16.2, "Sc": 12.5, "Au": 42.1, "C": 18.4}}, "ground_state": {"method": "r²SCAN", "program": "our DFT code", "energy_above_hull_meV_per_atom": 79, "magnetic_order": "ferromagnetic", "kind_of_order_is_decided_in_this_method": false}, "notes_on_the_results": {"notes": ["The remaining notes are on the crystal's structure and ground state.", "The magnetic order is undecided, since no order with opposed spins was tried. DFT often gives a metal weak moments that the real one lacks, so this one's may not be real.", "The moments vanish in a run with spin–orbit coupling, so the magnetic order that is given may exist only without it."]}, "run_times": {"this_property": ["Our DFT code, r²SCAN single point with Bader charges (5 atoms, 784 k-points, spin-polarised): 34 s on 4 vCPUs (AMD EPYC)."]}}